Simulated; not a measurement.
{"formula": "Nd3Pt2", "space_group": "R-3", "property": "electric field gradients and quadrupole couplings", "method": {"name": "r²SCAN", "program": "our DFT code", "known_error": "These runs use's own PAW data, which differ from the ground state's."}, "notes": ["The gradients are for atoms at rest. Vzz is the tensor's principal value of largest size. A site's number counts its element's sites in the structure's order.", "Spin–orbit coupling is left out, which can move the gradients at and beside Pt. In our tests it moved some heavy elements' by next to nothing, and Bi's in Bi₂Se₃ by over half.", "We haven't compared a gradient at Pt with measurement, so the known error doesn't cover it.", "In our tests on five metals of lanthanides with 4f in the core, each relaxed in both codes, our DFT code's and VASP's gradients at atoms other than the lanthanide and Pt differed by up to a quarter, and small ones and their asymmetries by more.", "The remaining notes are on the crystal's structure and ground state.", "Nd is calculated as trivalent, with its 4f electrons held in the core, so their moment and levels are left out. Its PAW file is pslibrary's, regenerated with an added f projector that was set by agreement with VASP.", "The ground state's values with spin–orbit coupling are our DFT code's without it, plus the changes that VASP finds in r²SCAN, since our DFT code can't add it with our PAW files that hold 4f electrons in the core."], "values": {"sites": {"Nd1": {"Vzz_1e21_V_per_m2": null}, "Nd2": {"Vzz_1e21_V_per_m2": null}, "Nd3": {"Vzz_1e21_V_per_m2": null}, "Pt": {"Vzz_1e21_V_per_m2": -18.6, "asymmetry": 0.22, "Vzz_axis": "at 70° to its shortest bond (to Nd)"}}}, "structure": {"cell": {"a": 8.978, "c": 17.086}, "sites": [["Nd", "3a", 0, 0, 0], ["Nd", "6c", 0, 0, 0.1992], ["Nd", "18f", 0.012, 0.2584, 0.5919], ["Pt", "18f", 0.0178, 0.6134, 0.5706]], "relaxed_in": "r²SCAN", "starting_structure": "a calculated one from the Materials Project"}, "ground_state": {"method": "r²SCAN", "program": "our DFT code", "energy_above_hull_meV_per_atom": 10, "magnetic_order_without_4f_moments": "none"}, "notes_on_the_results": {"notes": ["In 10²¹ V/m², Vzz comes out as +6.64 (asymmetry 0.00) at Nd1, +7.49 (asymmetry 0.00) at Nd2 and +6.2 (asymmetry 0.72) at Nd3. That isn't given as a value, since the 4f electrons are frozen as a round shell, which leaves out their own gradient.", "By Löwdin's projections in our DFT code, Pt's d orbitals hold 9.03 electrons, and dxy + dx²−y² − (dxz + dyz)/2 − dz² is −0.01, with z along the axis of Vzz. These counts move charge from anions to cations, so they compare only between sites with like neighbours, and to about 0.03 electron. A positive imbalance makes Vzz more positive, but uneven p orbitals, which aren't counted, often outweigh it.", "The gradient at Pt is what is left of large parts that cancel."]}, "run_times": {"this_property": ["Our DFT code, r²SCAN single point with electric field gradients (15 atoms, 576 k-points): 42 s on 16 vCPUs (Intel Xeon).", "Our DFT code, r²SCAN single point with electric field gradients on a coarser k-mesh as a check (15 atoms, 324 k-points): 85 s on 4 vCPUs (Intel Xeon).", "Our DFT code, r²SCAN single point (15 atoms, 324 k-points): 30 s on 16 vCPUs (AMD EPYC).", "Together these used 25 vCPU-minutes."]}}